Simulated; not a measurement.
{"formula": "HoAgPb", "space_group": "P6_3mc", "property": "surface energy and work function", "of": {"face": "(1 0 -1 2)", "terminations": ["Ag, with Pb at 0.56 Å beneath it as cut", "Pb, with Ho2Ag at 0.61 Å beneath it as cut"]}, "method": {"name": "r²SCAN on a slab", "program": "our DFT code", "known_error": "In our r²SCAN tests, work functions were 0.2 eV too low on average and up to 0.7 (37 faces of 16 crystals), and five elements' mean surface energies within 21% of measurement; compounds' are untested."}, "notes": ["The surface stress is rough: in our test on one face of a metal, it went from 0.8 to 1.9 N/m with the mesh and the thickness.", "The cut breaks 11.3 Ho–Ag (3.05 to 3.65 Å), 11.3 Ho–Pb (3.20 to 3.45 Å), 7.6 Ag–Pb (2.85 to 2.98 Å) and 3.8 Ho–Ho (3.74 Å) bonds per nm², for the two new faces together.", "The slab's two sides differ, so its energy and stress are their means, and any pair of numbers is in the order of the terminations.", "The slab is bare and stoichiometric. A learned potential (PET-OMat) chose its cut and starting positions, from which r²SCAN relaxed it, with its middle held. A reconstruction may have been missed, and no other thickness was tried.", "The values leave out spin–orbit coupling.", "The remaining notes are on the crystal's structure and ground state.", "Ho is calculated as trivalent, with its 4f electrons held in the core, so their moment and levels are left out. Its PAW file is pslibrary's, regenerated with an added f projector that was set by agreement with VASP.", "The ground state's values with spin–orbit coupling are our DFT code's without it, plus the changes that VASP finds in r²SCAN, since our DFT code can't add it with our PAW files that hold 4f electrons in the core."], "caution": "Some of these results are doubtful; see the notes after them.", "values": {"mean_surface_energy_J_per_m2": 1.02, "work_function_eV": [3.87, 4.01], "mean_tensile_surface_stress_averaged_over_directions_N_per_m": 1.0, "outer_atoms_move_out_from_slab_middle_A": [{"Ag": -0.64}, {"Pb": 0.09}]}, "structure": {"cell": {"a": 4.753, "c": 7.481}, "sites": [["Ho", "2a", 0, 0, 0], ["Ag", "2b", "1/3", "2/3", 0.1788], ["Pb", "2b", "1/3", "2/3", 0.7802]], "relaxed_in": "r²SCAN", "starting_structure": "a calculated one from the Materials Project", "slab": {"atoms": 30, "thickness_A": 13.8, "surface_cell": {"a": 4.75, "b": 11.12, "gamma": 90.0}}}, "ground_state": {"method": "r²SCAN", "program": "our DFT code", "energy_above_hull_meV_per_atom": 0, "magnetic_order_without_4f_moments": "none"}, "notes_on_the_results": {"notes": ["Relaxing moves Ag atoms by up to 1.1 Å, so the values are of a face that has rearranged, and may no longer end as it was cut.", "Another cut of this face gives 1.04 J/m², as the mean of its two sides.", "The remaining notes are on the crystal's structure and ground state.", "Learned potentials relaxed some other structures of this formula and put them higher, and DFT didn't calculate them, so one may still be lower."]}, "run_times": {"this_property": ["The learned potential PET-OMat, first guess at the structure, which DFT may not use (6 atoms): 10 s on 4 vCPUs (AMD EPYC).", "The learned potential PET-OMat, screening and relaxations of candidate slabs, 3 runs (at most 112 atoms): from 35 s (1 face) to 5.4 min (12 faces) on 16 vCPUs (AMD EPYC), summing to 6.8 min.", "Our DFT code, r²SCAN relaxation in a fixed cell, 6 runs (cell with vacuum): from 23 s (12 atoms, 64 k-points, 6 steps) to 5.9 min (60 atoms, 16 k-points, 7 steps) on 16 vCPUs, summing to 13 min.", "Our DFT code, r²SCAN single point, 7 runs: from 33 s (12 atoms, 756 k-points) to 5.8 min (60 atoms, 30 k-points, cell with vacuum) on 16 vCPUs (AMD EPYC), summing to 12 min.", "Our DFT code, r²SCAN single point, 4 runs: from 31 s (6 atoms, 1,296 k-points) to 2.3 min (6 atoms, 1,536 k-points) on 4 vCPUs (AMD EPYC), summing to 5.4 min.", "Together these used 8.7 vCPU-hours.", "These runs were for 6 cuts of its faces together."]}}